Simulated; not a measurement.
{"formula": "Ba2Ti6O13", "space_group": "C2/m", "property": "barrier to an ion's migration", "of": {"ion": "Ba", "charge": 2, "mechanism": "vacancy", "path": "the easiest"}, "method": {"name": "HSE06 in a supercell, on paths from nudged elastic bands in the learned potential PET-OMat", "program": "The DFT code, with UPET 0.3.1 and ASE 3.30 for the paths", "known_error": "In our tests on 21 barriers of charged defects in insulators, nearly all of them vacancies, HSE06 missed the measured one by 0.16 eV on average and was too low in 17, where r²SCAN missed by 0.13 eV; the highest of those barriers is about 2.7 eV; none of those tests was on a magnet."}, "notes": ["The barrier is the least energy, above the lowest form of one isolated vacancy, at which the hops that were found join into an endless path. The energy to make the vacancy, its binding to other defects, and zero-point motion are left out.", "The potential's own figures and the size corrections come from structures that the learned potential PET-OMat relaxed and DFT didn't. The potential was trained on PBE, and has no notion of charge.", "Each energy has its own size correction, for the strain between the defect and its periodic copies, which the potential finds in a cell of 252 atoms. By a sum over point charges, the charge's interaction with its copies makes the barrier too high by about 0.7 eV divided by the static permittivity, which wasn't calculated.", "HSE06 samples the supercell's whole zone with a mesh of 8 k-points.", "The search follows a limited number of forms and hops, and can miss a lower path.", "Fixed settings of the search for hops, unless a run says otherwise: BFGS relaxes the defect's forms to 0.015 eV/Å or for 150 steps, whichever comes first. Each hop is first relaxed halfway along, in up to 5 of the roomiest ways past the atoms in between. Only hops that may bear on a barrier, and a few more, get a band, by one of those ways. Another way gets one only if its middle lies below that band's top, so a lower way can be missed. A band starts with 5 to 9 images between its ends, and has springs of 1 eV/Å² and the improved tangent. FIRE moves it to 0.3 eV/Å or for 25 steps, and then, with its top image climbing and looser limits for the others, to 0.04 eV/Å or for 80 steps. A band that passes a resting place is split there. A top image that hasn't settled is then moved on its own, by BFGS. A hop is given up if its ends relax to other places, if over 0.12 eV/Å is left on its top image, or if an atom jumps over 2.2 Å between images. In a larger cell BFGS relaxes each form and saddle to 0.01 eV/Å or for 110 steps, with a saddle kept from moving along its band. Any band still running 120 minutes into the search is stopped, and so is any relaxation at 180 minutes.", "Fixed settings of DFT's correction of a hop: it takes up to 10 quasi-Newton steps, which start from the potential's force constants and move no atom over 0.2 Å. They end once the next is predicted to change the energy by under 0.02 eV, or 0.06 after the last that is allowed, and that change is added. A saddle whose first forces reach 0.15 eV/Å (rms) is also tested by a step off it, if any step is left. HSE06 takes its own such steps after the semilocal functional's, from that one's geometry and force constants wherever it has settled the cell.", "The remaining notes are on the crystal's structure and ground state.", "r²SCAN+U can choose the wrong magnetic order, or give one to a crystal that really has none.", "A U can give moments to a compound with one d electron that really has none, as it does the metal SrVO₃, and VO₂, whose ions really pair."], "structure": {"cell": {"a": 15.175, "b": 3.954, "c": 9.088, "beta": 98.41}, "sites": [["Ba", "4i", 0.4492, 0, 0.2246], ["Ti", "4i", 0.1207, 0, 0.0991], ["Ti", "4i", 0.1689, 0, 0.4435], ["Ti", "4i", 0.2471, 0, 0.7787], ["O", "2a", 0, 0, 0], ["O", "4i", 0.0709, 0, 0.301], ["O", "4i", 0.13, 0, 0.6201], ["O", "4i", 0.1696, 0, 0.9201], ["O", "4i", 0.2358, 0, 0.2461], ["O", "4i", 0.2996, 0, 0.57], ["O", "4i", 0.3754, 0, 0.8896]], "relaxed_in": "r²SCAN+U (U = 1.4 eV on Ti)", "starting_structure": "a calculated one from the Materials Project"}, "values": {"barrier_eV": 2.91, "path_crosses_the_crystal": "along b", "hops_calculated_in_DFT": [{"between": "two Ba sites", "length_Å": 3.95, "direction": "along b", "saddle_above_the_lowest_form_eV": 2.91}], "neighbours_of_the_moving_ion": {"at_the_limiting_saddle": "4 O at 2.26 to 2.56 Å and 5 Ti at 3.24 to 3.76 Å", "nearest_other_atom_there": "O at 3.79 Å", "nearest_O_there_had_they_not_moved": "1.72 to 2.56 Å", "nearest_O_when_it_is_on_its_lattice_site": "10 at 2.73 to 3.09 Å"}, "size_correction_in_the_barrier_eV": -0.07, "by_the_learned_potential_alone": {"barrier_eV": 3.41, "energies_along_the_limiting_hop_without_size_correction_eV": [0.0, 0.34, 1.23, 2.55, 3.48, 2.66, 1.27, 0.32, 0.0], "limiting_hop_bows_by_Å": 0.4}}, "ground_state": {"method": "r²SCAN+U", "program": "dft", "energy_above_hull_meV_per_atom": 0, "magnetic_order": "antiferromagnetic"}, "notes_on_the_results": {"notes": ["The supercell has 84 atoms and repeats every 9.6 Å, with the crystal's lattice held. The vacancy is made by removing Ba²⁺, against a uniform background charge, so no polaron goes with it. The lattice is r²SCAN+U's, and HSE06's own could give another barrier. The potential has no notion of charge, so its own energies may be those of another charge.", "For comparison, r²SCAN+U by the DFT code puts the limiting saddle 3.34 eV above the same form of the vacancy, with the same correction for the cell's size, where HSE06 has 2.91.", "The supercell's net moment is 0.0 μB with the vacancy at rest, and 0.0 at the saddle. Each was started from one pattern of spins, and other states of the spins or orbitals, which weren't searched, could shift the barrier.", "On the vacancy as r²SCAN+U had relaxed it, HSE06 found forces of 0.26 eV/Å (rms), and took 2 steps, which moved atoms by up to 0.03 Å. On the saddle as r²SCAN+U had relaxed it, HSE06 found forces of 0.27 eV/Å (rms), and took 4 steps, which moved atoms by up to 0.11 Å.", "Of 4 candidate hops, the potential has a finished band for each. With no correction for the cell's size, it has the limiting hop's top at 3.48 eV. The lowest hops that this calculation left to the potential are one of 5.02 Å in the ac plane, with its top at 0.50 eV; one of 4.57 Å in the ac plane, at 4.53 eV; one of 6.04 Å, at 6.78 eV by a path that bows 2.6 Å.", "The potential's own barrier is rough, as any over 3 eV is, since a potential learns few cells that are so squeezed. PET-OMat takes no spins as input, and learned mostly from parallel ones.", "In the supercell the potential has 3.48 eV for the saddle that limits its own easiest path, and on the same structures, with no atom moved, a second potential, MACE-MPA-0, has 3.30 eV."]}, "run_times": {"this_property": ["PBEsol+U single point, 2 runs (42 atoms, 8 k-points, spin-polarised): 21 to 26 s each on 4 vCPUs (AMD EPYC).", "PBEsol+U search for the lowest filling of the orbitals (42 atoms, 8 k-points, spin-polarised, light settings): 73 s on 16 vCPUs (AMD EPYC).", "HSE06 single point, 2 runs (42 atoms, 6 k-points, spin-polarised): 6.5 to 7.1 min each on 16 vCPUs (AMD EPYC).", "HSE06 single point, 9 runs (83 atoms, 8 k-points, spin-polarised, charged cell): 67 to 95 min each on 32 vCPUs (AMD EPYC), summing to 13 h.", "r²SCAN+U single point, 21 runs (spin-polarised): from 10 s (42 atoms, 6 k-points) to 2.7 min (83 atoms, 8 k-points, charged cell) on 16 vCPUs, summing to 28 min.", "The learned potential PET-OMat, relaxations and nudged elastic bands for a vacancy's hops, then single points of the smaller cell in MACE-MPA-0 (83 atoms, at least 4 paths, minima and saddles relaxed again with 251 atoms): 4.8 min on 16 vCPUs (Intel Xeon).", "The learned potential PET-OMat, finite-difference Hessian to precondition DFT's steps, 2 runs (83 atoms): 44 to 51 s each on 4 vCPUs (Intel Xeon).", "Together these used 427 vCPU-hours."]}}